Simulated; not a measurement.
{"formula": "KLiSO4", "space_group": "P6_3", "property": "second-order optical susceptibility", "method": {"name": "r²SCAN perturbation theory to third order, for the electrons at low frequency with the ions held", "program": "The DFT code, with our own scripts for the figures over directions", "known_error": "In our tests on 17 crystals with gaps over 1.5 eV in r²SCAN, a main entry was typically 15% from the one measured with infrared light and at worst 3 times it, in NaNO₂, and small entries were far rougher."}, "notes": ["The response has local fields but no excitons, and keeps r²SCAN's own gap, which is about 6.1 eV on its k-mesh, though a mesh can miss the band edges.", "d is half of χ⁽²⁾, in Voigt's notation with x along a and z along c. Symmetry, and Kleinman's at low frequency, gives the entries that aren't listed, and all change sign in the inverted crystal.", "A powder's d is Kurtz and Perry's root mean square over orientations, which ignores phase matching. The largest d is a size, without its sign.", "Miller's ratio is the powder's d over the cube of the mean linear susceptibility.", "The remaining notes are on the crystal's structure and ground state.", "The gap in r²SCAN is typically 20 to 30% too narrow, by our tests."], "values": {"powder_d_pm_per_V": 0.46, "largest_d_with_pump_and_harmonic_polarised_alike_pm_per_V": 0.72, "light_polarised_for_that_d": "along c", "d_pm_per_V": {"d33": 0.72, "d31": -0.46}, "refractive_indices_for_light_polarised": {"across c": 1.478, "along c": 1.48}, "miller_ratio_pm_per_V": 0.278}, "measured": ["Measured: refractive index 1.474 (hexagonal 6, at 546 nm, in the basal plane).", "Measured: refractive index 1.4717 (hexagonal, at 589 nm, along c).", "Measured: refractive index 1.4759 (single crystal, at 486 nm, in the basal plane).", "Measured: refractive index 1.4717 (at 589 nm, along c, 298 K).", "Measured: refractive index 1.4723 (at 589 nm, in the basal plane, 298 K).", "Measured: refractive index 1.4703 (single crystal, at 656 nm, along c)."], "structure": {"cell": {"a": 5.11, "c": 8.71}, "sites": [["K", "2a", 0, 0, 0], ["Li", "2b", "1/3", "2/3", 0.1871], ["S", "2b", "1/3", "2/3", 0.7983], ["O", "2b", "1/3", "2/3", 0.9683], ["O", "6c", 0.0574, 0.3946, 0.7432]], "relaxed_in": "r²SCAN", "starting_structure": "a measured one from the Crystallography Open Database"}, "ground_state": {"method": "r²SCAN", "program": "dft", "energy_above_hull_meV_per_atom": 0, "magnetic_order": "none"}, "run_times": {"this_property": ["r²SCAN DFPT Raman tensors and χ⁽²⁾ with their ground state (14 atoms, 18 k-points, 48-point k-mesh for the density and further k-points of its own for the field's response): 22 s on 16 vCPUs (AMD EPYC)."]}}